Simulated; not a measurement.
{"series": "Responses to fields and strains: HfO2 with n In on cation sites and n Nb on cation sites, in a cell of 32 formula units, stress-free", "what_changes": "the number n", "about": "These values are gathered from the members' own records, and the series may have further members that aren't given here. A pair of members is compared in the methods that have both. The methods disagree on it if two put it in opposite orders, each by more than any stated margin, and it's otherwise too close to tell if one is within that margin. Signs are counted likewise. A percentage is null where the mean size is within the margin. Agreement between methods doesn't show that they're right.", "quantities": [{"quantity": "the polar phase's mean static permittivity", "methods_and_checks": ["DFT, for one domain at 0 K, from structures that the learned potential PET-MAD proposed. Each functional has its own relaxations. Against measurements, the static permittivity of stress-free cells in r²SCAN+rVV10 had errors of −31 to +145% (8 values) in HfO2 and its alloys and −11 to +27% (6 values) in ZrO2 and its alloys."], "members": [{"member": "n = 0 (Hf32O64)", "r²SCAN+rVV10": 20.9, "r²SCAN": 21.6, "PBEsol": 22.3, "LDA": 21.1, "HSE06": 20.8}, {"member": "n = 1 (Hf30InNbO64)", "r²SCAN+rVV10": 21.4, "r²SCAN": 22.2, "PBEsol": 22.8, "LDA": 21.5, "HSE06": 21.4}, {"member": "n = 2 (Hf28In2Nb2O64)", "r²SCAN+rVV10": 21.8, "r²SCAN": 22.6, "PBEsol": 23.3, "LDA": 21.9, "HSE06": 21.9}, {"member": "n = 4 (Hf24In4Nb4O64)", "r²SCAN+rVV10": 22.9, "r²SCAN": 23.9, "PBEsol": 24.6, "LDA": 23.0, "HSE06": 23.5}], "agreement": {"margin": 0.2, "all methods": {"on_each_member's_sign": {"agree": 4, "disagree": 0}, "on_each_pair's_order": {"agree": 6, "disagree": 0}}, "r²SCAN against r²SCAN+rVV10": {"on_each_member's_sign": {"agree": 4, "disagree": 0}, "on_each_pair's_order": {"agree": 6, "disagree": 0}, "mean_difference": 0.825, "mean_absolute_difference_as_percent_of_the_mean_size": 3.8, "mean_absolute_difference_in_changes_between_members_as_percent_of_their_mean_size": 14.1}, "PBEsol against r²SCAN+rVV10": {"on_each_member's_sign": {"agree": 4, "disagree": 0}, "on_each_pair's_order": {"agree": 6, "disagree": 0}, "mean_difference": 1.5, "mean_absolute_difference_as_percent_of_the_mean_size": 6.9, "mean_absolute_difference_in_changes_between_members_as_percent_of_their_mean_size": 15.6}, "LDA against r²SCAN+rVV10": {"on_each_member's_sign": {"agree": 4, "disagree": 0}, "on_each_pair's_order": {"agree": 6, "disagree": 0}, "mean_difference": 0.125, "mean_absolute_difference_as_percent_of_the_mean_size": 0.6, "mean_absolute_difference_in_changes_between_members_as_percent_of_their_mean_size": 4.7}, "HSE06 against r²SCAN+rVV10": {"on_each_member's_sign": {"agree": 4, "disagree": 0}, "on_each_pair's_order": {"agree": 6, "disagree": 0}, "mean_difference": 0.15, "mean_absolute_difference_as_percent_of_the_mean_size": 0.9, "mean_absolute_difference_in_changes_between_members_as_percent_of_their_mean_size": 34.4}}}, {"quantity": "the polar phase's e33, in C/m²", "methods_and_checks": ["DFT, for one domain at 0 K, from structures that the learned potential PET-MAD proposed. Each functional has its own relaxations. Signs are for an axis along the polarisation, as counted from the fluorite structure. This quantity wasn't checked against measurements in HfO2 or ZrO2."], "members": [{"member": "n = 0 (Hf32O64)", "r²SCAN+rVV10": -1.4, "r²SCAN": -1.27, "PBEsol": -1.34, "LDA": -1.47, "HSE06": -1.3}, {"member": "n = 1 (Hf30InNbO64)", "r²SCAN+rVV10": -1.4, "r²SCAN": -1.3, "PBEsol": -1.34, "LDA": -1.47, "HSE06": -1.34}, {"member": "n = 2 (Hf28In2Nb2O64)", "r²SCAN+rVV10": -1.43, "r²SCAN": -1.34, "PBEsol": -1.38, "LDA": -1.49, "HSE06": -1.38}, {"member": "n = 4 (Hf24In4Nb4O64)", "r²SCAN+rVV10": -1.58, "r²SCAN": -1.57, "PBEsol": -1.55, "LDA": -1.62, "HSE06": -1.71}], "agreement": {"margin": 0.015, "all methods": {"on_each_member's_sign": {"agree": 4, "disagree": 0}, "on_each_pair's_order": {"agree": 5, "disagree": 0, "too_close_to_tell": 1}}, "r²SCAN against r²SCAN+rVV10": {"on_each_member's_sign": {"agree": 4, "disagree": 0}, "on_each_pair's_order": {"agree": 5, "disagree": 0, "too_close_to_tell": 1}, "mean_difference": 0.0825, "mean_absolute_difference_as_percent_of_the_mean_size": 5.7, "mean_absolute_difference_in_changes_between_members_as_percent_of_their_mean_size": 64.9}, "PBEsol against r²SCAN+rVV10": {"on_each_member's_sign": {"agree": 4, "disagree": 0}, "on_each_pair's_order": {"agree": 5, "disagree": 0, "too_close_to_tell": 1}, "mean_difference": 0.05, "mean_absolute_difference_as_percent_of_the_mean_size": 3.4, "mean_absolute_difference_in_changes_between_members_as_percent_of_their_mean_size": 17.5}, "LDA against r²SCAN+rVV10": {"on_each_member's_sign": {"agree": 4, "disagree": 0}, "on_each_pair's_order": {"agree": 5, "disagree": 0, "too_close_to_tell": 1}, "mean_difference": -0.06, "mean_absolute_difference_as_percent_of_the_mean_size": 4.1, "mean_absolute_difference_in_changes_between_members_as_percent_of_their_mean_size": 17.5}, "HSE06 against r²SCAN+rVV10": {"on_each_member's_sign": {"agree": 4, "disagree": 0}, "on_each_pair's_order": {"agree": 5, "disagree": 0, "too_close_to_tell": 1}, "mean_difference": 0.02, "mean_absolute_difference_as_percent_of_the_mean_size": 5.9, "mean_absolute_difference_in_changes_between_members_as_percent_of_their_mean_size": 122.8}}}, {"quantity": "the polar phase's d33 with its plane clamped, in pm/V", "methods_and_checks": ["DFT, for one domain at 0 K, from structures that the learned potential PET-MAD proposed. Each functional has its own relaxations. Signs are for an axis along the polarisation, as counted from the fluorite structure. This quantity wasn't checked against measurements in HfO2 or ZrO2."], "members": [{"member": "n = 0 (Hf32O64)", "r²SCAN+rVV10": -3.42, "r²SCAN": -3.1, "PBEsol": -3.42, "LDA": -3.64, "HSE06": -3.11}, {"member": "n = 1 (Hf30InNbO64)", "r²SCAN+rVV10": -3.49, "r²SCAN": -3.22, "PBEsol": -3.5, "LDA": -3.69, "HSE06": -3.27}, {"member": "n = 2 (Hf28In2Nb2O64)", "r²SCAN+rVV10": -3.62, "r²SCAN": -3.38, "PBEsol": -3.64, "LDA": -3.81, "HSE06": -3.44}, {"member": "n = 4 (Hf24In4Nb4O64)", "r²SCAN+rVV10": -4.15, "r²SCAN": -4.12, "PBEsol": -4.26, "LDA": -4.27, "HSE06": -4.51}], "agreement": {"margin": 0.05, "all methods": {"on_each_member's_sign": {"agree": 4, "disagree": 0}, "on_each_pair's_order": {"agree": 5, "disagree": 0, "too_close_to_tell": 1}}, "r²SCAN against r²SCAN+rVV10": {"on_each_member's_sign": {"agree": 4, "disagree": 0}, "on_each_pair's_order": {"agree": 6, "disagree": 0}, "mean_difference": 0.215, "mean_absolute_difference_as_percent_of_the_mean_size": 5.9, "mean_absolute_difference_in_changes_between_members_as_percent_of_their_mean_size": 38.8}, "PBEsol against r²SCAN+rVV10": {"on_each_member's_sign": {"agree": 4, "disagree": 0}, "on_each_pair's_order": {"agree": 6, "disagree": 0}, "mean_difference": -0.035, "mean_absolute_difference_as_percent_of_the_mean_size": 1.0, "mean_absolute_difference_in_changes_between_members_as_percent_of_their_mean_size": 14.7}, "LDA against r²SCAN+rVV10": {"on_each_member's_sign": {"agree": 4, "disagree": 0}, "on_each_pair's_order": {"agree": 5, "disagree": 0, "too_close_to_tell": 1}, "mean_difference": -0.182, "mean_absolute_difference_as_percent_of_the_mean_size": 5.0, "mean_absolute_difference_in_changes_between_members_as_percent_of_their_mean_size": 13.4}, "HSE06 against r²SCAN+rVV10": {"on_each_member's_sign": {"agree": 4, "disagree": 0}, "on_each_pair's_order": {"agree": 6, "disagree": 0}, "mean_difference": 0.0875, "mean_absolute_difference_as_percent_of_the_mean_size": 7.3, "mean_absolute_difference_in_changes_between_members_as_percent_of_their_mean_size": 88.4}}}, {"quantity": "the tetragonal phase's mean static permittivity", "methods_and_checks": ["DFT, for one domain at 0 K, from structures that the learned potential PET-MAD proposed. Each functional has its own relaxations. Against measurements, the static permittivity of stress-free cells in r²SCAN+rVV10 had errors of −31 to +145% (8 values) in HfO2 and its alloys and −11 to +27% (6 values) in ZrO2 and its alloys."], "members": [{"member": "n = 0 (Hf32O64)", "r²SCAN+rVV10": 79.6, "r²SCAN": 122.1, "PBEsol": 85.4, "LDA": 56.2, "HSE06": 81.3}, {"member": "n = 1 (Hf30InNbO64)", "note": "In r²SCAN and HSE06 the tetragonal cell has distorted with the cell's own period, and only 73 to 77% of the Hf and Zr that could have eight bonds keep them. That can halve its permittivity. The other methods are in a less distorted form.", "r²SCAN+rVV10": 85.8, "r²SCAN": 59.1, "PBEsol": 95.0, "LDA": 63.9, "HSE06": 53.1}, {"member": "n = 2 (Hf28In2Nb2O64)", "note": "In every method the tetragonal cell has distorted with the cell's own period, and only 54% of the Hf and Zr that could have eight bonds keep them. That can halve its permittivity.", "r²SCAN+rVV10": 37.7, "r²SCAN": 38.8, "PBEsol": 39.1, "LDA": 36.0, "HSE06": 35.7}, {"member": "n = 4 (Hf24In4Nb4O64)", "note": "In every method the tetragonal cell has distorted with the cell's own period, and only 46 to 58% of the Hf and Zr that could have eight bonds keep them. That can halve its permittivity.", "r²SCAN+rVV10": 43.3, "r²SCAN": 44.8, "PBEsol": 52.0, "LDA": 46.0}], "agreement": {"margin": 0.6, "all methods": {"on_each_member's_sign": {"agree": 4, "disagree": 0}, "on_each_pair's_order": {"agree": 5, "disagree": 1}}, "r²SCAN against r²SCAN+rVV10": {"on_each_member's_sign": {"agree": 4, "disagree": 0}, "on_each_pair's_order": {"agree": 5, "disagree": 1}, "mean_difference": 4.6, "mean_absolute_difference_as_percent_of_the_mean_size": 29.1, "mean_absolute_difference_in_changes_between_members_as_percent_of_their_mean_size": 115.2}, "PBEsol against r²SCAN+rVV10": {"on_each_member's_sign": {"agree": 4, "disagree": 0}, "on_each_pair's_order": {"agree": 6, "disagree": 0}, "mean_difference": 6.28, "mean_absolute_difference_as_percent_of_the_mean_size": 10.2, "mean_absolute_difference_in_changes_between_members_as_percent_of_their_mean_size": 14.6}, "LDA against r²SCAN+rVV10": {"on_each_member's_sign": {"agree": 4, "disagree": 0}, "on_each_pair's_order": {"agree": 6, "disagree": 0}, "mean_difference": -11.1, "mean_absolute_difference_as_percent_of_the_mean_size": 20.2, "mean_absolute_difference_in_changes_between_members_as_percent_of_their_mean_size": 54.5}, "HSE06 against r²SCAN+rVV10": {"on_each_member's_sign": {"agree": 3, "disagree": 0}, "on_each_pair's_order": {"agree": 2, "disagree": 1}, "mean_difference": -11.0, "mean_absolute_difference_as_percent_of_the_mean_size": 17.9, "mean_absolute_difference_in_changes_between_members_as_percent_of_their_mean_size": 71.5}}}, {"quantity": "the monoclinic phase's mean static permittivity", "methods_and_checks": ["DFT, for one domain at 0 K, from structures that the learned potential PET-MAD proposed. Each functional has its own relaxations. Against measurements, the static permittivity of stress-free cells in r²SCAN+rVV10 had errors of −31 to +145% (8 values) in HfO2 and its alloys and −11 to +27% (6 values) in ZrO2 and its alloys."], "members": [{"member": "n = 0 (Hf32O64)", "r²SCAN+rVV10": 17.3, "r²SCAN": 17.6, "PBEsol": 18.2, "LDA": 17.5, "HSE06": 17.0}, {"member": "n = 1 (Hf30InNbO64)", "r²SCAN+rVV10": 17.7, "r²SCAN": 18.1, "PBEsol": 18.7, "LDA": 17.9, "HSE06": 17.4}, {"member": "n = 2 (Hf28In2Nb2O64)", "r²SCAN+rVV10": 18.3, "r²SCAN": 18.7, "PBEsol": 19.3, "LDA": 18.3, "HSE06": 18.1}, {"member": "n = 4 (Hf24In4Nb4O64)", "r²SCAN+rVV10": 19.0, "r²SCAN": 19.4, "PBEsol": 20.1, "LDA": 19.1, "HSE06": 18.9}], "agreement": {"margin": 0.2, "all methods": {"on_each_member's_sign": {"agree": 4, "disagree": 0}, "on_each_pair's_order": {"agree": 6, "disagree": 0}}, "r²SCAN against r²SCAN+rVV10": {"on_each_member's_sign": {"agree": 4, "disagree": 0}, "on_each_pair's_order": {"agree": 6, "disagree": 0}, "mean_difference": 0.375, "mean_absolute_difference_as_percent_of_the_mean_size": 2.1, "mean_absolute_difference_in_changes_between_members_as_percent_of_their_mean_size": 5.3}, "PBEsol against r²SCAN+rVV10": {"on_each_member's_sign": {"agree": 4, "disagree": 0}, "on_each_pair's_order": {"agree": 6, "disagree": 0}, "mean_difference": 1.0, "mean_absolute_difference_as_percent_of_the_mean_size": 5.5, "mean_absolute_difference_in_changes_between_members_as_percent_of_their_mean_size": 10.5}, "LDA against r²SCAN+rVV10": {"on_each_member's_sign": {"agree": 4, "disagree": 0}, "on_each_pair's_order": {"agree": 6, "disagree": 0}, "mean_difference": 0.125, "mean_absolute_difference_as_percent_of_the_mean_size": 0.7, "mean_absolute_difference_in_changes_between_members_as_percent_of_their_mean_size": 12.3}, "HSE06 against r²SCAN+rVV10": {"on_each_member's_sign": {"agree": 4, "disagree": 0}, "on_each_pair's_order": {"agree": 6, "disagree": 0}, "mean_difference": -0.225, "mean_absolute_difference_as_percent_of_the_mean_size": 1.2, "mean_absolute_difference_in_changes_between_members_as_percent_of_their_mean_size": 12.3}}}]}